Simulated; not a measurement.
{"formula": "Ca3N2", "space_group": "Ia-3", "property": "effective masses", "method": {"name": "r²SCAN without spin–orbit coupling or phonons, as the bare bands' conductivity masses, averaged over each edge's carriers at 300 K", "program": "The DFT code and BoltzTraP2 26.3.1", "known_error": "We have no test on bands as narrow as its holes', whose masses depend strongly on the functional, and whose real carriers often hop as small polarons, while in our tests the electrons' masses of 12 semiconductors were 8% off HSE06's."}, "notes": ["The distance to the next band is the least at one k-point, among the states within 0.1 eV of the edge.", "The remaining notes are on the crystal's structure and ground state.", "The gap in r²SCAN is typically 20 to 30% too narrow, by our tests."], "structure": {"cell": {"a": 11.402}, "sites": [["Ca", "48e", 0.096, 0.1396, 0.6326], ["N", "8a", 0, 0, 0], ["N", "24d", 0.2893, 0, 0.25]], "relaxed_in": "r²SCAN", "starting_structure": "a calculated one from the Materials Project"}, "values": {"electron_mass_mₑ": 0.32, "electron_density_of_states_mass_mₑ": 0.31, "effective_density_of_conduction_states_at_300_K_per_cm3": 4.4e+18, "conduction_bottom_at": "Γ", "distance_to_the_next_conduction_band_eV": 1.16, "hole_mass_mₑ": 8.2, "hole_density_of_states_mass_mₑ": 14, "effective_density_of_valence_states_at_300_K_per_cm3": 1.3e+21, "valence_top_at": "H", "distance_to_the_next_valence_band_eV": 0.0}, "ground_state": {"method": "r²SCAN", "program": "dft", "energy_above_hull_meV_per_atom": 0, "magnetic_order": "none"}, "notes_on_the_results": {"notes": ["Three bands meet at the valence top."]}, "run_times": {"this_property": ["r²SCAN single point with band energies, 6 runs (40 atoms, 3×3×3 k-mesh): from 10 s (bands at 11 k-points) to 85 s (bands at 320 k-points) on 16 vCPUs (AMD EPYC), summing to 3.6 min.", "BoltzTraP2, band interpolation and Boltzmann transport (40 atoms, 29 bands, 107 irreducible k-points): 10 s on 4 vCPUs (AMD EPYC).", "Together these used 59 vCPU-minutes."]}}